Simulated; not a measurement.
{"formula": "YRh2Cu3", "space_group": "P6/mmm", "property": "optical response and colour of a metal", "method": {"name": "r²SCAN", "program": "dft", "known_error": "In our tests on 21 metals, its reflectance near 633 nm missed the measured one by 4 percentage points in the median, but by 19 to 28 in copper, TiN and AuAl₂, and in an earlier test by 38 in VN."}, "notes": ["The spectrum is that of independent particles, without local fields or spin–orbit coupling. The free electrons' damping isn't calculated, but taken as 0.1 eV. The transitions between bands are smeared by 0.1 eV, and their lifetimes, which would smooth peaks and dips, are left out.", "A reflectance is a flat surface's at normal incidence, and the colour is that of its mirror reflection in daylight. They and ε are means over polarisations. The film is free-standing and has that mean ε, and the sunlight is AM1.5G. The sphere is far smaller than the wavelength, and a value for a range is a mean over photon energy.", "r²SCAN puts the filled d bands of Cu too high, so any transitions from them begin too low, in a true metal by some tenths of an eV. These are the figures of the magnetic order that is given, and can change much with that order. The plasma energy and colour can be far off if the moments are false.", "The lowest plasmon is taken as the first energy at which ε₁ rises through zero with an ε₂ under 2, or under 5 if that zero is sharp. The strongest peak of energy loss can lie far higher."], "caution": "The crystal's structure or ground state is in some doubt; see the notes after the results.", "structure": {"cell": {"a": 4.988, "c": 4.274}, "sites": [["Y", "1a", 0, 0, 0], ["Rh", "2c", "1/3", "2/3", 0], ["Cu", "3g", 0.5, 0, 0.5]], "relaxed_in": "r²SCAN", "starting_structure": "a calculated one from the Alexandria database"}, "values": {"unscreened_plasma_energy_of_free_electrons_eV": 4.23, "least_unscreened_plasma_energy_over_polarisations_eV": 3.95, "polarisation_of_plasmon_and_onset": "along c", "lowest_plasmon_eV": 7.07, "interband_onset_eV": null, "reflectance_percent": {"450 nm": 56, "550 nm": 60, "633 nm": 61, "650 nm": 61}, "permittivity_at_633_nm": {"ε1": -4.4, "ε2": 21}, "interband_ε2": {"0.5 eV": 93, "0.75 eV": 54, "1 eV": 33, "1.25 eV": 28, "1.5 eV": 28, "2 eV": 20, "3 eV": 14, "5 eV": 6.2}, "plasmonic_quality_−ε1/ε2_at_633_nm": 0.21, "colour_CIELAB": {"L*": 82, "a*": 0, "b*": 2, "C*": 2}, "sunlight_absorbed_by_an_opaque_piece_percent": 35, "daylight_through_a_10_nm_film_percent": 22, "width_of_hyperbolic_range_eV": 0.0, "absorption_of_a_small_sphere_in_water_um2_per_um3": {"400 to 700 nm": 15, "700 to 1350 nm": 4.2}, "mean_interband_ε2_from_800_to_2500_nm": 42}, "ground_state": {"method": "r²SCAN", "program": "dft", "energy_above_hull_meV_per_atom": 95, "magnetic_order": "ferromagnetic", "kind_of_order_is_decided_in_this_method": false}, "notes_on_the_results": {"notes": ["The free electrons' plasma energy is 4.23 eV (4.0 across c and 4.7 along c). The plasmon is given for light polarised along c, where the crystal conducts best. With the transitions between bands, the lowest plasmon lies at 7.07 eV, where that polarisation's ε₁ rises through zero and ε₂, with the free electrons' part, is 2.0. By axis, the lowest plasmons are: none under 8 eV (a zero at 1.00 eV is too damped) across c and 7.07 eV along c.", "For light polarised along c, the ε₂ of the transitions between bands is already over 1 at 0.3 eV, the lowest energy that is looked at, so no onset is given. A clear window, in which it stays under 1 just above the plasmon, is looked for only where the plasmon lies under 5 eV.", "At 633 nm, by axis, ε is −0.73 + 24i across c and −12 + 14i along c. Depending on the polarisation, it reflects 57% across c and 68% along c, a contrast of 11 points.", "The absorption of a small sphere of it in water has no strong, clear peak between 0.5 and 5 eV, but rises to 83 μm² per μm³ by 5 eV. The sphere's plasmon needs ε₁ near −3.5 and a small ε₂.", "From 7.07 eV to 8 eV, the highest that is looked at, ε₁ is negative for one polarisation and positive for another, and that is the widest of several such stretches. But to count as hyperbolic it has to be larger in size than ε₂ in both, and no such range is 0.05 eV wide. Within that stretch it comes nearest at 7.48 eV, where ε is −0.77 + 3.6i across c and 0.69 + 2.5i along c.", "The remaining notes are on the crystal's structure and ground state.", "The magnetic order is undecided, since the lowest states are too close to rank with confidence. DFT often gives a metal weak moments that the real one lacks, so this one's may not be real.", "The ground state leaves out spin–orbit coupling, which is strong on Rh, and can change or remove the moments, and with them the order and any gap."]}, "run_times": {"this_property": ["r²SCAN single point with independent-particle optics (6 atoms, 1,200 k-points, 96 bands, k·p interpolation between the k-points, spin-polarised): 2.6 min on 4 vCPUs (Intel Xeon)."]}}